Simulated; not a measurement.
{"formula": "Na3PaPu2S6", "space_group": "C2/m", "property": "band gap", "method": {"name": "HSE06, without phonons or spin–orbit coupling", "program": "The DFT code, with its own PAW data", "known_error": "We have no test on such magnets, and in our tests on four magnetic dioxides of actinides HSE06 missed the measured gap by 0.3 eV on average."}, "notes": ["HSE06 with spin–orbit coupling isn't set up here for magnets.", "Spin–orbit coupling, which is left out, splits a partly filled f shell, and may change this gap markedly.", "The remaining notes are on the crystal's structure and ground state.", "Few compounds of Pa have been made, so a missing competing phase is likelier than usual.", "A partly filled 5f shell has several states in r²SCAN, and a calculation can end in one that is up to 0.1 eV per atom above the lowest, with another gap and another ranking of the magnetic orders.", "The ground state's moments on protactinium and plutonium are the spins alone, without the orbital moments that spin–orbit coupling brings. The real moments on protactinium and plutonium, and their order, may be quite different, or they may vanish.", "r²SCAN puts the filled 5f levels of protactinium and plutonium too high and the empty ones too low, which can close a gap, and then makes its magnetic order unreliable.", "r²SCAN can give a metal moments that are too large, or that the real one lacks, and can choose the wrong order."], "caution": "The crystal's structure or ground state is in some doubt; see the notes after the results.", "values": {"band_gap_eV": 0.43, "gap_type": null, "least_direct_gap_eV": null, "band_gap_with_spin_orbit_eV": null}, "structure": {"cell": {"a": 7.057, "b": 12.295, "c": 7.021, "beta": 109.74}, "sites": [["Na", "2a", 0, 0, 0], ["Na", "4g", 0, 0.3322, 0], ["Pa", "2d", 0, 0.5, 0.5], ["Pu", "4h", 0, 0.1666, 0.5], ["S", "4i", 0.2512, 0, 0.7304], ["S", "8j", 0.2392, 0.338, 0.7333]], "relaxed_in": "r²SCAN", "starting_structure": "a calculated one from the Alexandria database"}, "ground_state": {"method": "r²SCAN", "program": "dft", "energy_above_hull_meV_per_atom": 8, "band_gap_eV": 0.0, "band_gap_with_spin_orbit_eV": 0.0, "magnetic_order": "ferromagnetic", "kind_of_order_is_decided_in_this_method": false}, "notes_on_the_results": {"notes": ["By itself the majority spin has a gap of 0.43 eV, and the minority spin one of 3.98.", "The band edges were sought over the whole zone, but the least direct gap wasn't.", "HSE06's state is the lowest that the DFT code found in a search among other orbitals, spin states and valences, in the ground state's cell and magnetic order.", "It lies 5.8 meV per atom below the state that HSE06 reaches without a search, which has no gap.", "Atoms of Pu whose moments are alike in size in r²SCAN, at about 4.98 μB, have from 4.92 to 5.39 μB in it.", "Its electrons have less symmetry than the structure, which wasn't relaxed in that state.", "A distortion would probably widen the gap.", "The search can miss a lower state, and doesn't try orders of the charges or orbitals that need a larger cell.", "The gap is from a k-mesh of 64 points, and changes by under 1% on one of 216.", "The remaining notes are on the crystal's structure and ground state.", "The magnetic order is undecided, since the lowest states are too close to rank with confidence."]}, "run_times": {"this_property": ["HSE06 single point (12 atoms, 4×4×4 k-mesh, spin-polarised): 75 s on 16 vCPUs (Intel Xeon).", "HSE06 search for a lower state of the electrons (12 atoms, 4×4×4 k-mesh, spin-polarised): 9.7 min on 16 vCPUs (Intel Xeon).", "HSE06 single point with a search for the band edges (12 atoms, 4×4×4 k-mesh, spin-polarised): 78 s on 16 vCPUs (Intel Xeon).", "HSE06 single point with a search for the band edges, on a denser k-mesh (12 atoms, 6×6×6 k-mesh, spin-polarised): 2.3 min on 16 vCPUs (Intel Xeon).", "Together these used 3.9 vCPU-hours."]}}